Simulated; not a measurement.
{"material": "amorphous Ge₃₂Se₆₈", "nominal_atomic_percent": {"Ge": 32.0, "Se": 68.0}, "how_its_cells_were_made": "A learned potential (a NEP) cooled 6 melts of about 100 atoms (starting temperature 1200 K) at 0.7 K/ps, under 0.3 GPa, and another, PET-MAD, annealed them. VASP, in r²SCAN+rVV10 without spin, then relaxed each glass's atoms and volume at 0 K. The melts were cooled under a load, which was chosen to bring six trial glasses near their measured densities. So fast a quench leaves more disorder than a real glass has, and the composition may really crystallise or unmix.", "cell": "Number 6 of 6. One cell's values scatter about the glass's.", "atoms_in_the_cell": {"Ge": 32, "Se": 68}, "structure": {"method": "A learned potential's quench, last relaxed in r²SCAN+rVV10 by our DFT code.", "cubic_cell_side_angstrom": 14.651, "positions_angstrom": {"Ge": [[1.33, 11.88, 7.6], [14.55, 5.03, 9.94], [0.71, 10.33, 13.86], [11.74, 9.8, 13.49], [13.07, 6.16, 7.55], [14.44, 3.49, 13.12], [14.13, 14.05, 8.97], [13.54, 11.66, 11.2], [7.85, 8.18, 9.98], [12.05, 1.97, 1.24], [11.74, 8.14, 5.56], [10.7, 8.58, 2.27], [3.24, 9.88, 5.34], [0.89, 2.67, 1.82], [7.19, 13.75, 5.12], [7.56, 6.84, 2.23], [4.93, 2.05, 4.95], [9.31, 10.91, 4.57], [11.48, 1.66, 11.6], [1.31, 0.42, 4.58], [4.86, 3.6, 8.18], [13.0, 0.91, 5.85], [4.34, 7.72, 3.48], [14.09, 7.23, 12.66], [8.03, 4.9, 8.92], [7.74, 1.84, 7.24], [5.41, 6.75, 0.15], [5.22, 5.97, 10.84], [6.52, 14.57, 12.81], [10.46, 14.33, 3.67], [8.3, 10.22, 12.13], [9.1, 2.23, 13.83]], "Se": [[13.74, 11.69, 8.47], [0.56, 5.13, 7.69], [12.38, 0.75, 8.17], [8.49, 14.28, 7.04], [3.37, 3.08, 6.46], [6.14, 11.06, 12.76], [0.27, 2.88, 10.88], [13.09, 1.55, 13.72], [7.19, 2.73, 5.09], [12.24, 5.53, 9.7], [3.16, 12.96, 11.85], [10.96, 1.67, 4.83], [7.09, 11.39, 5.26], [10.01, 3.6, 12.19], [13.94, 13.6, 5.01], [0.9, 0.4, 2.02], [11.6, 5.76, 5.75], [6.56, 12.75, 14.33], [9.47, 3.15, 8.22], [8.32, 7.85, 12.28], [8.19, 14.27, 3.01], [5.98, 1.61, 8.79], [6.29, 5.29, 7.4], [3.49, 6.66, 1.56], [8.46, 10.44, 9.75], [4.86, 14.3, 5.11], [7.22, 4.73, 11.17], [6.77, 1.93, 14.08], [9.28, 6.88, 8.61], [2.39, 11.47, 0.46], [0.53, 8.08, 14.57], [1.16, 10.6, 11.57], [4.31, 10.08, 3.24], [10.02, 11.39, 13.22], [12.68, 8.89, 3.52], [9.23, 10.42, 2.24], [14.07, 14.12, 11.29], [1.76, 3.48, 14.37], [13.37, 3.62, 2.26], [12.91, 5.28, 13.33], [2.81, 10.39, 8.72], [2.88, 7.51, 5.34], [0.06, 2.41, 5.46], [4.08, 6.5, 12.88], [9.99, 0.05, 13.11], [12.47, 8.63, 11.57], [4.33, 2.99, 2.83], [13.33, 8.5, 7.27], [2.23, 3.82, 3.43], [11.09, 7.91, 0.07], [4.51, 0.25, 11.61], [5.51, 8.01, 9.65], [1.08, 6.76, 11.03], [9.79, 6.49, 2.94], [8.42, 14.42, 11.34], [9.88, 2.9, 1.32], [3.56, 4.48, 9.96], [1.28, 11.2, 5.32], [9.6, 9.07, 6.02], [11.87, 14.29, 1.72], [11.06, 12.42, 4.98], [1.67, 14.2, 8.02], [6.8, 8.61, 0.8], [6.41, 6.89, 4.27], [6.96, 5.05, 0.77], [2.09, 13.45, 13.9], [13.27, 11.44, 14.32], [4.56, 10.68, 7.16]]}}, "density": {"method": "The volume that VASP's r²SCAN+rVV10 gave after the learned potential's quench.", "known_error": "It was about 4% under the measured density in 32 chalcogenide glasses and films.", "g_per_cm3": 4.06}, "thermal_conductivity": {"method": "Calculated by the harmonic theory of Allen and Feldman, in r²SCAN+rVV10 without spin, by our plane-wave PAW DFT code. That relaxed the cell's atoms again at its volume, to 0.003 eV/Å, and found its force constants by perturbation theory, at 300 eV and Γ. They were interpolated to 4×4×4 wavevectors, with the long-ranged forces of the Born charges. A mode's diffusivity sums its couplings to the others by the heat flux, and we gave that sum's delta function a Gaussian's standard deviation of 0.41 meV, which is four spacings of the lower half of the modes. The modes have Bose–Einstein statistics, and the structure is frozen at every temperature. Anharmonicity, the long free paths of sound waves, any electrons' heat and a film's interfaces are left out.", "known_error": "It usually reads low, and it failed its check on changes. For about 35 chalcogenide glasses and films at room temperature, it gave a median of about 0.75 of the measured value, and 0.6 to 1.15 for eight in ten. Most bulk selenides read about 0.7, as did Ge₂Sb₂Te₅, the best-measured film, while one laboratory's films and two Te-rich glasses mostly read high. It followed the changes among bulk Ge–Ga–Se glasses, but among like tellurides it did worse than assuming none. Other temperatures are unchecked, and many such glasses soften or crystallise below 600 K.", "at_300_k_w_per_m_k": 0.147, "along_x_y_and_z_at_300_k_w_per_m_k": [0.127, 0.15, 0.164], "by_temperature_w_per_m_k": {"100 K": 0.127, "150 K": 0.138, "200 K": 0.143, "250 K": 0.146, "300 K": 0.147, "400 K": 0.149, "500 K": 0.15, "600 K": 0.15}}, "dielectric_response": {"method": "Perturbation theory in r²SCAN+rVV10 by our DFT code, on one shifted k-point, with the ions' part from the harmonic modes at Γ. One soft mode can dominate that part in a cell.", "known_error": "These weren't checked against measurements, and defect levels in a quenched cell's gap can inflate them. In 99 chalcogenide cells the electronic constant was a median 6% above that of a method in VASP, and the static one 9%.", "electronic_dielectric_constant": 5.86, "static_dielectric_constant": 8.05, "mean_born_charges_e": {"Ge": 2.33, "Se": -1.1}}, "run_times": ["r²SCAN+rVV10 relaxation, perturbation theory with a field and Allen–Feldman sums in our DFT code (100 atoms): 1,300 s on 16 vCPUs (AMD EPYC)."]}